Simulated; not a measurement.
{"formula": "Co4Ni2Pd3", "space_group": "C2/m", "property": "electric field gradients and quadrupole couplings", "method": {"name": "r²SCAN", "program": "our DFT code", "known_error": "In our tests on 74 crystals, none a known magnet or with a U, 83 quadrupole couplings lay typically 10% from the measured ones, but small ones can be far off, and in four salts with nearly degenerate d orbitals Fe's Mössbauer splittings were mostly 1.6 to 3 times too large."}, "notes": ["The gradients are for atoms at rest. Vzz is the tensor's principal value of largest size. A coupling is the size of eQVzz/h, for the isotope's tabulated quadrupole moment Q (Stone, IAEA, INDC(NDS)-0833, 2021). A site's number counts its element's sites in the structure's order.", "The gradient at Ni is less sure than the known error says. In our repeats of gradients over 0.3 × 10²¹ V/m² that passed our other checks, our DFT code's and VASP's sizes differed by over a quarter at 17 of 48 sites of Ni and 12 of 44 of Ir, against 4% of all others.", "The gradients are those of the magnetic state, whose order, uneven filling of the orbitals or slight distortion can give a site a gradient or an asymmetry that the structure's symmetry forbids. Where it makes a site's atoms differ, the largest is given. An NQR line leaves out the hyperfine field of that order, which would split it.", "The remaining notes are on the crystal's structure and ground state.", "r²SCAN puts the magnetic metals Cr, Fe and Co too low in energy beside many of their compounds, so one that has been made can seem unstable, most of all where that element is among its competing phases.", "r²SCAN can give a metal moments that are too large, or that the real one lacks, and can choose the wrong order."], "caution": "Some of these results are doubtful; see the notes after them.", "values": {"sites": {"Co1": {"Vzz_1e21_V_per_m2": -3.27, "asymmetry": 0.61, "Vzz_axis": "along b", "isotope": "59Co", "quadrupole_coupling_size_MHz": 33.2, "highest_NQR_line_MHz": 6.83}, "Co2": {"Vzz_1e21_V_per_m2": 1.44, "asymmetry": 0.78, "Vzz_axis": "at 61° to its shortest bond (to Co)", "isotope": "59Co", "quadrupole_coupling_size_MHz": 14.6, "highest_NQR_line_MHz": 2.93}, "Ni": {"Vzz_1e21_V_per_m2": 1.22, "asymmetry": 0.23, "isotope": "61Ni", "quadrupole_coupling_size_MHz": 4.79, "highest_NQR_line_MHz": 2.42}, "Pd1": {"Vzz_1e21_V_per_m2": 3.62, "asymmetry": 0.66, "isotope": "105Pd", "quadrupole_coupling_size_MHz": 57.7, "highest_NQR_line_MHz": 16.2}, "Pd2": {"Vzz_1e21_V_per_m2": 0.93, "asymmetry": 0.96, "isotope": "105Pd", "quadrupole_coupling_size_MHz": 14.9, "highest_NQR_line_MHz": 3.96}}}, "structure": {"cell": {"a": 10.929, "b": 3.663, "c": 5.811, "beta": 108.39}, "sites": [["Co", "4i", 0.1229, 0, 0.6812], ["Co", "4i", 0.3225, 0, 0.0013], ["Ni", "4i", 0.2257, 0, 0.3311], ["Pd", "2a", 0, 0, 0], ["Pd", "4i", 0.4387, 0, 0.6591]], "relaxed_in": "r²SCAN", "starting_structure": "a calculated one from the Alexandria database"}, "ground_state": {"method": "r²SCAN", "program": "our DFT code", "energy_above_hull_meV_per_atom": 70, "magnetic_order": "ferromagnetic"}, "notes_on_the_results": {"notes": ["By Löwdin's projections, Co1's d orbitals hold 7.67 electrons, and dxy + dx²−y² − (dxz + dyz)/2 − dz² is −0.09, with z along the axis of Vzz; Co2's d orbitals hold 7.69 electrons, and dxy + dx²−y² − (dxz + dyz)/2 − dz² is +0.06, with z along the axis of Vzz. These counts move charge from anions to cations, so they compare only between sites with like neighbours, and to about 0.03 electron. A positive imbalance makes Vzz more positive, but uneven p orbitals, which aren't counted, often outweigh it.", "The gradient at Pd1 and Pd2 is what is left of large parts that cancel. In our repeats of gradients over 0.3 × 10²¹ V/m² that passed our other checks, our DFT code's and VASP's sizes differed by over a quarter at 3 of 36 sites of Pd and 12 of 55 of Pt.", "At Ni, Pd1 and Pd2, a coarser mesh of k-points may change the gradient by up to a quarter, or by 0.04 × 10²¹ V/m² where it is small.", "Where the asymmetry is near 1, Vzz's sign and axis say little."]}, "run_times": {"this_property": ["Our DFT code, r²SCAN single point with electric field gradients, 2 runs (9 atoms, spin-polarised): 2.4 min (1,760 k-points) and 5.7 min (4,200 k-points) on 16 vCPUs (AMD EPYC).", "Our DFT code, r²SCAN single point (9 atoms, 784 k-points, spin-polarised): 1.8 min on 16 vCPUs (AMD EPYC).", "Together these used 2.6 vCPU-hours."]}}